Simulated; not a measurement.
{"formula": "KCdAsO4", "space_group": "R-3", "property": "relaxed structure and formation energy", "method": {"name": "r²SCAN", "program": "dft", "known_error": "On oxides and halides in our tests, it missed measured formation enthalpies by 0.07 eV per atom and volumes by 1% on average. Its competing phases and elements may have used any of our builds. Put on one zero, their energies agreed within 0.13 meV per atom in nine of ten, but about one magnetic run in fifty ended in another state."}, "notes": ["A learned potential took the relaxation's first steps, and DFT finished it. No distortion of lower symmetry was looked for, except any that an order of spins or orbitals brings, so the crystal may be unstable against one.", "The hull is built from a list of measured and predicted phases of these elements, in the same method. Most of those were relaxed by a learned potential and then loosely by DFT, which in a few left the potential's cell as it was.", "A label such as O1 counts that element's sites, in the structure's order.", "The formation energy is relative to bcc K, hcp Cd, black As (not its usual form) and O₂ molecules.", "Our list of phases has no other structure of this formula, so none was compared.", "The gap in r²SCAN is typically 20 to 30% too narrow, by our tests."], "values": {"formation_energy_eV_per_atom": -1.637, "energy_above_hull_meV_per_atom": 0, "cohesive_energy_eV_per_atom": 3.94, "band_gap_eV": 3.04, "gap_is_direct": false, "least_direct_gap_eV": 3.11, "density_g_per_cm3": 4.04, "volume_Å3_per_atom": 17.04, "magnetic_order": "none", "dimensions_of_bonding": 3, "is_polar": false, "nearest_neighbours_Å": {"As–O": 1.67, "Cd–O": 2.26, "K–O": 2.6}, "neighbours": {"K": "7 O (1 at 2.60, 3 at 2.83 and 3 at 3.08 Å)", "Cd": "6 O (3 at 2.26 and 3 at 2.34 Å) [CdO₆ octahedron, angles 83 to 96°]", "As": "4 O (1 at 1.67 and 3 at 1.71 Å) [AsO₄ tetrahedron]", "O1": "1 As at 1.67 Å and 4 K (1 at 2.60 and 3 at 3.08 Å)", "O2": "1 As at 1.71 Å, 2 Cd at 2.26 and 2.34 Å and 1 K at 2.83 Å"}, "shortest_distances_of_other_pairs_Å": {"Cd–Cd": 3.1, "K–Cd": 3.71}, "lowest_mixture_of_other_formulas": [{"formula": "K2CdAs2O7", "space_group": "C2/c", "share_of_atoms": 0.857, "formation_energy_eV_per_atom": -1.671, "structure_is_by_analogy": true}, {"formula": "CdO", "space_group": "Fm-3m", "share_of_atoms": 0.143, "formation_energy_eV_per_atom": -1.257, "structure_is_from": "the Materials Project"}], "energy_above_that_mixture_meV_per_atom": -25}, "structure": {"cell": {"a": 5.332, "c": 29.068}, "sites": [["K", "6c", 0, 0, 0.2118], ["Cd", "6c", 0, 0, 0.3395], ["As", "6c", 0, 0, 0.065], ["O", "6c", 0, 0, 0.1223], ["O", "18f", 0.0201, 0.375, 0.6208]], "relaxed_in": "r²SCAN", "before_relaxation": {"source": "a calculated one from the Open Quantum Materials Database", "space_group": "R-3", "cell": {"a": 5.273, "c": 29.039}, "sites": [["K", "6c", 0, 0, 0.2109], ["Cd", "6c", 0, 0, 0.3392], ["As", "6c", 0, 0, 0.0673], ["O", "6c", 0, 0, 0.1253], ["O", "18f", 0.0124, 0.3666, 0.6187]]}}, "notes_on_the_results": {"notes": ["Through its 6 O, Cd shares edges with 3 Cd, and corners with 6 As. Through its 4 O, As shares corners with 6 Cd. That count leaves out K.", "The relaxed crystal is itself among the listed phases, one from OQMD.", "No moments survive from a start with parallel spins.", "The band gap is indirect, from a point near k = (0.65, −0.34, 0.9) to Γ. The least direct gap lies at Γ. Here k is in the reciprocal axes of the conventional cell."]}, "run_times": {"relaxation_and_ground_state": ["The learned potential PET-MAD, first guess at the structure, which DFT may not use (14 atoms): 13 s on 4 vCPUs (Intel Xeon).", "r²SCAN single point, 2 runs (14 atoms): 11 s (49 k-points, spin-polarised) and 17 s (196 k-points) on 4 vCPUs (AMD EPYC).", "r²SCAN relaxation (14 atoms, 49 k-points, 5 steps): 13 s on 4 vCPUs (AMD EPYC).", "r²SCAN single point with band energies, 3 runs (14 atoms, 49 k-points): from 11 s (bands at 15 k-points) to 16 s (bands at 18 k-points) on 4 vCPUs, summing to 40 s.", "Together these used 6.3 vCPU-minutes."]}}